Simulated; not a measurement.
{"formula": "NaTl2InCl6", "space_group": "P2_1/c", "property": "Bader charges", "method": {"name": "r²SCAN+rVV10, with Bader's analysis of the density", "program": "our DFT code", "known_error": "In our tests on over 100 crystals, our DFT code's and VASP's mean charges of an element differed by 0.01 e in the median, and by about 0.3 e at most, in perchlorates, where our DFT code's match a calculation with all the electrons."}, "notes": ["A Bader charge is not an oxidation state: in a salt it's usually smaller, and in an alloy it also counts how the atoms share the space.", "Our own script averages the atoms' charges, and gives any maximum of the density on a bond between two like atoms of a non-metal or metalloid to those atoms.", "The values leave out spin–orbit coupling.", "The remaining notes are on the crystal's structure and ground state.", "Without spin–orbit coupling, the gap in r²SCAN+rVV10 of a halide of Tl or Pb is typically about 10% too narrow."], "structure": {"cell": {"a": 7.095, "b": 7.329, "c": 12.453, "beta": 124.29}, "sites": [["Na", "2a", 0, 0, 0], ["Tl", "4e", 0.2335, 0.0609, 0.75], ["In", "2d", 0.5, 0, 0.5], ["Cl", "4e", 0.1743, 0.1908, 0.4651], ["Cl", "4e", 0.2788, 0.7126, 0.4678], ["Cl", "4e", 0.3301, 0.0058, 0.2595]], "relaxed_in": "r²SCAN+rVV10", "starting_structure": "a calculated one from the Open Quantum Materials Database"}, "values": {"mean_charges_e": {"Na": 0.88, "Tl": 0.78, "In": 1.76, "Cl": -0.7}, "mean_basin_volumes_Å3": {"Na": 8.7, "Tl": 31.1, "In": 13.3, "Cl": 30.5}}, "ground_state": {"method": "r²SCAN+rVV10", "program": "our DFT code", "energy_above_hull_meV_per_atom": 0, "magnetic_order": "none"}, "run_times": {"this_property": ["Our DFT code, r²SCAN+rVV10 single point with Bader charges (20 atoms, 72 k-points): 17 s on 16 vCPUs (Intel Xeon)."]}}